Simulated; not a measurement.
{"formula": "CoSb2O6", "space_group": "P4_2/mnm", "property": "sound speeds, the Debye temperature, and rough estimates of the thermal conductivity", "method": {"name": "Christoffel's equation for sound, starting from the crystal as relaxed in optB86b-vdW", "program": "VASP 6.6.1", "in_general": "The elastic constants, from strained cells in the ground state's own method, give the speeds and the Debye temperature. Cahill's model gives the conductivity of a glass, and Slack's formula a rough one for the crystal, with no scattering calculated and the anharmonicity guessed from Poisson's ratio. In our test on 51 measured crystals, with r²SCAN's elastic constants, Slack's was typically off by a factor of 2.6, either way. The ground state's own program gives the stresses. Our own scripts fit the elastic constants to them, and apply the published formulas.", "caveats": ["The ground state's runs didn't search the filling of the open d or f shell, so a state of lower energy, perhaps with a gap, may have been missed."]}, "structure": {"cell": {"a": 4.685, "c": 9.451}, "sites": [["Co", "2a", 0, 0, 0], ["Sb", "4e", 0, 0, 0.3326], ["O", "4f", 0.3052, 0.3052, 0], ["O", "8j", 0.3046, 0.3046, 0.331]], "relaxed_in": "optB86b-vdW", "starting_structure": "a measured one from the Crystallography Open Database"}, "values": {"longitudinal_sound_speed_of_a_polycrystal_in_km/s": null, "shear_sound_speed_of_a_polycrystal_in_km/s": null, "Debye_mean_of_the_sound_speeds_in_km/s": null, "highest_sound_speed_in_any_direction_in_km/s": null, "lowest_sound_speed_in_any_direction_in_km/s": null, "acoustic_impedance_of_a_polycrystal_in_MRayl": null, "Debye_temperature_from_the_elastic_constants_in_K": null, "least_lattice_thermal_conductivity_at_300_K_by_Cahill's_model_in_W/(m_K)": null, "lattice_thermal_conductivity_at_300_K_by_Slack's_formula_in_W/(m_K)": null}, "notes_on_the_results": {"notes": ["Sound, from the elastic constants by VASP's optB86b-vdW: not settled, since a strained cell's calculation failed."]}, "run_times": {"this_calculation": ["The learned potential PET-OMat, finite-difference Hessian to precondition DFT's relaxation, 2 runs (36 atoms): 12 s each on 4 vCPUs (AMD EPYC).", "VASP, optB86b-vdW relaxation in a fixed cell for the elastic constants (36 atoms, 432 k-points, spin-polarised, 5 steps): 7.5 h on 32 vCPUs (Intel Xeon).", "VASP, optB86b-vdW relaxation in a fixed cell for the elastic constants, unfinished (36 atoms, 432 k-points, spin-polarised): 10 h on 32 vCPUs (AMD EPYC).", "Together these used 560 vCPU-hours."]}}